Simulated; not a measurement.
{"property": "XPS core-level shifts at a defect", "host": "zinc-blende GaAs", "formula": "GaAs", "space_group": "F-43m", "defect": "Se on a site of As next to a vacancy of Ga", "symbol": "Se_As–v_Ga(-2)", "charge": -2, "series": ["Core-level shifts of Se in zinc-blende GaAs", "Core-level shifts of the host's atoms around a guest on a site of As next to a vacancy of Ga in zinc-blende GaAs"], "method": "Every value is calculated by DFT, and not measured, in the plane-wave PAW program VASP 6.6.1. The cell has 216 sites, on a lattice from r²SCAN in our DFT code, with one mean-value k-point, a cutoff of 410 eV, a finer grid for the density than usual and the PAW files As_GW, Ga_GW and Se_GW. The Ga that gets a hole has Ga_d_GW instead, whose d shell is in the valence, both with the hole and without, but not in the relaxation or the table of atoms. The start is the lowest state of this charge in an earlier search of many sites, shapes and spins, in r²SCAN and HSE06. Its relaxation is in the meta-GGA r²SCAN, as a closed shell. That state's bonds, charges and core levels are used to choose at most three atoms, within 5.5 Å of the defect. On that structure, r²SCAN, the screened hybrid HSE06 and the GGA PBEsol give each one's binding energy as the difference of two total energies (ΔSCF), without and with a whole core hole. Its electron leaves the cell, the valence electrons relax, and the atoms and the other core electrons are held. The hole has no spin, and there is no spin–orbit coupling. Such an energy holds a constant of the PAW file, so only its shift is given, from a reference in the same supercell. Our own code aligns each cell with the perfect one by its far atoms' core levels, and takes out the potential of a charged defect's images, as Kumagai and Oba's point charges (Phys. Rev. B 89, 195205) in the crystal's calculated static permittivity. Bader charges are from critic2, with the smooth valence density summed in the whole density's basins, so they can differ from all-electron ones. The warm-ups start from neutral atoms' density, which in a charged cell draws a harmless warning from VASP's mixer (BRMIX).", "definitions": "A positive shift is to a higher binding energy. It's that between two peaks of one sample, with one Fermi level, in the limit of few defects. A defect that moves the Fermi level also moves all the peaks together, which isn't counted. A charged defect's own potential is counted, with no screening by free carriers or by a nearby defect of the other sign. The initial-state part is from the Kohn–Sham core level in the ground state, and the screening part is the rest, which is negative where the electrons screen the hole better than at the reference. The final state is the one that an SCF with a closed shell reached, and there are no satellites, widths or intensities. Few atoms lie beside a dilute defect, so a shift doesn't show that its peak could be seen. A small v is a vacancy.", "lab_check": "This method missed its lab check, whose mark was a mean miss of 25%. On 36 shifts of a host's atom with one or two known bonds changed, r²SCAN's mean miss was 0.63 eV, or 56% of the measured shifts' mean size (59% in HSE06 and 52% in PBEsol). Of the 34 that were measured at 0.3 eV or more, it gave 33 the right sign and 1 almost no shift, but it gave the smaller shift of Si–H in silicon the wrong sign. All are lines of O, C, Si, Ge or As, so no metal's line was checked, and none was measured at a lone defect in a bulk crystal. They are of the same bond at a surface, at an interface or in a film, where its strain, screening and charge differ. Our shift was too large in 13 of the 14 where our defect was charged (mostly O–H), and too small in 15 of the 22 where it was neutral. On 6 shifts between two forms of a guest, mostly in heavily doped or implanted samples, r²SCAN's mean miss was 2.55 eV (89%), with every sign right. Most of that miss is from two shifts in SiO₂ between forms of opposite charge, which it made about 2.5 times too large.", "known_error": "In our tests in r²SCAN, a cell about twice as large moved 35 shifts at 16 charged defects by a mean 0.02 eV (1.5% of their mean size) and at most 0.08, and 12 shifts at 6 neutral ones by a mean 0.04 eV (6%) and at most 0.15, at a deep defect in silicon. A cutoff of 600 eV with harder PAW files for the light elements moved 20 shifts by a mean 0.01 eV (0.7%). Like atoms' core levels in the perfect cells differ by up to 0.04 eV, and mostly by under 0.01, so a shift of under 0.1 eV means little. Searching 61 defects again, with three times the random moves, found a lower state at 7 of their 183 stable charges (4%).", "notes": ["With one k-point, atoms that should be alike beside a deep defect in silicon can differ in their places and shifts, and the most shifted of them is the one given. This host's narrow gap probably gives it the same error.", "This PAW file for As freezes the shallow 3d shell that holds the hole, which can put its shifts off, above all beside O or F. "], "lines": [{"line": "Se 3d", "atom": "Se1", "which": "the defect's own Se", "neighbours_in_r²SCAN": "3 Ga at 2.48 Å", "Bader_charge_in_r²SCAN_e": -0.67, "against": "the line of Se_As(+1) in the same crystal", "shift_eV": {"r²SCAN": -1.19, "HSE06": -1.22, "PBEsol": -1.11}, "agreement_between_methods": "The three methods agree on the sign. They span 0.11 eV, or 9% of their mean size.", "parts_in_r²SCAN_eV": {"initial_state": -1.27, "screening": 0.08}, "alignment_and_images_included_in_r²SCAN_eV": -0.55, "reference_sites_in_r²SCAN": [{"neighbours": "4 Ga at 2.56 Å", "Bader_charge_e": -0.73}]}, {"line": "Ga 2p", "atom": "Ga7", "which": "the Ga whose bonds the defect changes most, or one of several such, which is on or near a site of its own, 2.5 Å from the nearest part of the defect", "neighbours_in_r²SCAN": "3 As at 2.45 to 2.46 Å and 1 Se at 2.48 Å", "Bader_charge_in_r²SCAN_e": 0.72, "against": "the line of Ga in the perfect crystal", "shift_eV": {"r²SCAN": -0.18, "HSE06": -0.17, "PBEsol": -0.19}, "agreement_between_methods": "The three methods agree on the sign. They span 0.02 eV, or 11% of their mean size.", "parts_in_r²SCAN_eV": {"initial_state": -0.22, "screening": 0.04}, "alignment_and_images_included_in_r²SCAN_eV": -0.37, "reference_sites_in_r²SCAN": [{"neighbours": "4 As at 2.45 Å", "Bader_charge_e": 0.67}]}, {"line": "As 3d", "atom": "As2", "which": "the As whose bonds the defect changes most, or one of several such, which is on or near a site of its own, 2.2 Å from the nearest part of the defect", "neighbours_in_r²SCAN": "3 Ga at 2.42 to 2.43 Å", "Bader_charge_in_r²SCAN_e": -0.51, "against": "the line of As in the perfect crystal", "shift_eV": {"r²SCAN": -1.13, "HSE06": -1.15, "PBEsol": -1.02}, "agreement_between_methods": "The three methods agree on the sign. They span 0.13 eV, or 12% of their mean size.", "parts_in_r²SCAN_eV": {"initial_state": -1.11, "screening": -0.02}, "alignment_and_images_included_in_r²SCAN_eV": -0.37, "reference_sites_in_r²SCAN": [{"neighbours": "4 Ga at 2.45 Å", "Bader_charge_e": -0.67}]}], "structure_in_r²SCAN": {"shape": "One Se lies on a 4-fold site of As, with 3 Ga at 2.48 Å. A 4-fold site of Ga is empty, 2.40 Å from the Se.", "largest_force_eV_per_Å": 0.02, "triplet_above_the_closed_shell_at_this_structure_and_k_point_eV": 1.37, "references": {"Se_As(+1)": "One Se lies on a 4-fold site of As, with 4 Ga at 2.56 Å."}, "primitive_cell_Å": ["2.8340 -2.8341 0.0000", "-2.8340 0.0000 -2.8340", "2.8340 2.8341 0.0000"], "supercell_matrix": [[3, 6, 3], [3, 0, 3], [3, 0, -3]], "nearest_image_Å": 17}, "run_times": ["r²SCAN relaxation in VASP, with core levels and a triplet's single point, 2 runs (215 to 216 atoms): 892 to 1,148 s each on 16 vCPUs (AMD EPYC, Intel Xeon).", "r²SCAN relaxation of the perfect cell in VASP, with core levels (216 atoms): 655 s on 16 vCPUs (AMD EPYC).", "r²SCAN single point in VASP, and its Bader charges in critic2, 3 runs (215 to 216 atoms): 726 to 976 s each on 16 vCPUs (AMD EPYC, Intel Xeon).", "r²SCAN single points without a core hole and with each, in VASP, from a semilocal warm-up, 5 runs (215 to 216 atoms): 730 to 1,798 s each on 16 vCPUs (AMD EPYC, Intel Xeon).", "HSE06 single point without a core hole, in VASP, from a semilocal warm-up, 5 runs (215 to 216 atoms): 1,531 to 3,410 s each on 16 vCPUs (AMD EPYC).", "HSE06 single point with a core hole, in VASP, from a semilocal warm-up, 6 runs (215 to 216 atoms): 1,502 to 2,369 s each on 16 vCPUs (AMD EPYC, Intel Xeon).", "PBEsol single points without a core hole and with each, in VASP, from a semilocal warm-up, 5 runs (215 to 216 atoms): 545 to 713 s each on 16 vCPUs (AMD EPYC).", "PBEsol single point without a core hole, in VASP, from a semilocal warm-up (216 atoms): 140 s on 16 vCPUs (Intel Xeon)."]}